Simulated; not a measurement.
{"formula": "Sr3LaMn4O12", "space_group": "P-42m", "property": "band gap", "method": {"name": "HSE06, without phonons or spin–orbit coupling", "program": "dft", "known_error": "In our tests HSE06 and r²SCAN disagreed on which magnets are half-metals, as on Co₂MnSi and Co₂FeSi, and we have no test of one spin's gap against measurement."}, "notes": ["HSE06 exaggerates a metal's splitting of the spins, and can make a half-metal of one that really has no such gap, or no moments.", "The calculation keeps the crystal's symmetry, so it could miss a gap that needs orbitals or charges to order, or atoms to pair.", "The remaining notes are on the crystal's structure and ground state.", "r²SCAN+U can choose the wrong magnetic order, or give one to a crystal that really has none."], "caution": "The crystal's structure or ground state is in some doubt; see the notes after the results.", "structure": {"cell": {"a": 5.404, "c": 7.729}, "sites": [["Sr", "1a", 0, 0, 0], ["Sr", "1b", 0.5, 0.5, 0.5], ["Sr", "1c", 0, 0, 0.5], ["La", "1d", 0.5, 0.5, 0], ["Mn", "4m", 0, 0.5, 0.2518], ["O", "2e", 0.5, 0, 0], ["O", "2f", 0.5, 0, 0.5], ["O", "4n", 0.2306, 0.2306, 0.2464], ["O", "4n", 0.2757, 0.2757, 0.7563]], "relaxed_in": "r²SCAN+U (U = 1.7 eV on Mn)", "starting_structure": "a calculated one from the Alexandria database"}, "values": {"band_gap_eV": 0.0, "gap_of_one_spin_eV": 3.46, "sizes_of_the_largest_moments_within_atomic_spheres_μB": {"Mn": 2.9}}, "ground_state": {"method": "r²SCAN+U", "program": "dft", "energy_above_hull_meV_per_atom": 10, "band_gap_eV": 0.0, "magnetic_order": "ferromagnetic", "kind_of_order_is_decided_in_this_method": false}, "notes_on_the_results": {"notes": ["It is a half-metal in HSE06: the minority spin has a gap of 3.46 eV, with the Fermi level about 1.6 eV above the gap's lower edge.", "In r²SCAN+U it is a half-metal too.", "The remaining notes are on the crystal's structure and ground state.", "The magnetic order is undecided, since the lowest states are too close to rank with confidence.", "The crystal comes out as a metal with its U, which suits insulators: a U favours moments, and an order of charges or orbitals that would open a gap can be missed."]}, "run_times": {"this_property": ["HSE06 single point with band energies, 2 runs (20 atoms, 64 k-points, bands at 2 k-points, spin-polarised): 76 to 87 s each on 16 vCPUs (AMD EPYC).", "PBEsol+U single point, 6 runs (20 atoms, 18 k-points, spin-polarised): 12 to 20 s each on 4 vCPUs (AMD EPYC), summing to 1.7 min.", "PBEsol+U search for the lowest filling of the orbitals (20 atoms, 18 k-points, spin-polarised, light settings): 28 s on 4 vCPUs (AMD EPYC).", "Together these used 52 vCPU-minutes."]}}